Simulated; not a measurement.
{"formula": "PdV2S6", "space_group": "C2/m", "property": "relaxed structure and formation energy", "method": {"name": "r²SCAN+rVV10", "program": "dft", "known_error": "On layered crystals in our tests, it missed measured formation enthalpies by 0.08 eV per atom and volumes by 1.9% on average. Its competing phases and elements may have used any of our builds. Put on one zero, their energies agreed within 0.13 meV per atom in nine of ten, but about one magnetic run in fifty ended in another state."}, "notes": ["A learned potential took the relaxation's first steps, and DFT finished it. No distortion of lower symmetry was looked for, except any that an order of spins or orbitals brings, so the crystal may be unstable against one.", "The hull is built from a list of measured and predicted phases of these elements, in the same method. Most of those were relaxed by a learned potential and then loosely by DFT, which in a few left the potential's cell as it was.", "In our tests the cohesive energies of 22 transition metals missed by 0.4 eV per atom on average, and a compound carries its elements' errors in proportion.", "The states at the Fermi level are averaged over about 0.1 eV.", "A label such as S1 counts that element's sites, in the structure's order.", "Our list of phases has no other structure of this formula, so none was compared."], "values": {"formation_energy_eV_per_atom": -0.753, "energy_above_hull_meV_per_atom": 70, "cohesive_energy_eV_per_atom": 4.39, "band_gap_eV": 0.0, "states_at_fermi_level_per_eV_per_atom": 0.15, "unenhanced_sommerfeld_coefficient_mJ_per_K2_per_mol_of_atoms": 0.36, "density_g_per_cm3": 4.21, "volume_Å3_per_atom": 17.56, "magnetic_order": "none", "dimensions_of_bonding": 2, "is_polar": false, "nearest_neighbours_Å": {"Pd–S": 2.33, "V–S": 2.35}, "neighbours": {"Pd": "4 S at 2.33 Å, 2 Pd at 3.08 Å and 4 V at 3.12 Å [PdS₄ square, angles 81 to 99°]", "V": "7 S at 2.35 to 2.48 Å, 2 V at 3.08 Å and 2 Pd at 3.12 Å", "S1": "1 Pd at 2.33 Å and 2 V at 2.37 Å", "S2": "1 Pd at 2.33 Å, 2 V at 2.35 Å and 1 S at 2.81 Å", "S3": "3 V (2 at 2.38 and 1 at 2.48 Å) and 3 S (1 at 2.81 and 2 at 2.87 Å)"}, "lowest_mixture_of_other_formulas": [{"formula": "V5S8", "space_group": "C2/m", "share_of_atoms": 0.481, "formation_energy_eV_per_atom": -1.218, "structure_is_from": "the Materials Project"}, {"formula": "PdS2", "space_group": "Pbca", "share_of_atoms": 0.333, "formation_energy_eV_per_atom": -0.343, "structure_is_from": "the Materials Project"}, {"formula": "VS4", "space_group": "C2/c", "share_of_atoms": 0.185, "formation_energy_eV_per_atom": -0.661, "structure_is_from": "the Materials Project"}], "energy_above_that_mixture_meV_per_atom": 70}, "structure": {"cell": {"a": 11.757, "b": 3.08, "c": 9.651, "beta": 115.24}, "sites": [["Pd", "2a", 0, 0, 0], ["V", "4i", 0.3207, 0, 0.7062], ["S", "4i", 0.0136, 0, 0.2482], ["S", "4i", 0.2179, 0, 0.1343], ["S", "4i", 0.3324, 0, 0.4561]], "relaxed_in": "r²SCAN+rVV10", "before_relaxation": {"source": "a calculated one from the Alexandria database", "space_group": "C2/m", "cell": {"a": 12.848, "b": 3.09, "c": 10.085, "beta": 119.21}, "sites": [["Pd", "2a", 0, 0, 0], ["V", "4i", 0.3238, 0, 0.7063], ["S", "4i", 0.0204, 0, 0.2448], ["S", "4i", 0.2095, 0, 0.1406], ["S", "4i", 0.3244, 0, 0.4602]]}}, "notes_on_the_results": {"notes": ["Through its 4 S, Pd shares edges with 4 V. Through its 7 S, V shares faces with 2 V, and edges with 2 Pd and 2 V.", "The strongest bonds, judged by their lengths, form layers, and the shortest contact between those is S–S at 3.37 Å.", "The formation energy is relative to fcc Pd (ferromagnetic in r²SCAN+rVV10, unlike the real metal; the moments lower that metal by about 10 meV per Pd atom), bcc V and orthorhombic S₈.", "The relaxed crystal is itself among the listed phases, one built by analogy with a form of Ta₂PdS₆.", "No lower state came from starting with parallel or opposed spins.", "It has no gap, as the valence and conduction bands overlap, by at least 0.48 eV."]}, "run_times": {"relaxation_and_ground_state": ["The learned potential PET-OMat, first guess at the structure, which DFT may not use (9 atoms): 10 s on 4 vCPUs (AMD EPYC).", "r²SCAN+rVV10 single point, 4 runs (9 atoms): from 10 s (240 k-points, light settings) to 13 s (54 k-points, spin-polarised) on 4 vCPUs (AMD EPYC), summing to 46 s.", "r²SCAN+rVV10 single point, 8 runs (light settings): from 6 s (9 atoms, 288 k-points) to 18 s (18 atoms, 135 k-points, spin-polarised) on 16 vCPUs (AMD EPYC), summing to 97 s.", "r²SCAN+rVV10 relaxation, 3 runs (9 atoms): from 11 s (288 k-points, 3 steps) to 17 s (240 k-points, 9 steps) on 16 vCPUs (AMD EPYC), summing to 43 s.", "r²SCAN+rVV10 single point with band energies, 4 runs (9 atoms, 300 k-points): from 7 s (bands at 98 k-points) to 29 s (bands at 1,387 k-points) on 16 vCPUs (AMD EPYC), summing to 57 s.", "Together these used 56 vCPU-minutes."]}}